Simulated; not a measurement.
{"series": "Exchange of I in AlI3 with a co-reactant, in the gas", "what_changes": "the co-reactant", "about": "These values are gathered from the members' own records, and the series may have further members that aren't given here. A pair of members is compared in the methods that have both. The methods disagree on it if two put it in opposite orders, each by more than any stated margin, and it's otherwise too close to tell if one is within that margin. Signs are counted likewise. A percentage is null where the mean size is within the margin. Agreement between methods doesn't show that they're right.", "quantities": [{"quantity": "the reaction's enthalpy at 298 K, in kJ/mol", "methods_and_checks": ["Single points, in Gaussian bases, on PBE0-D3(BJ) structures, with shared vibrational and spin–orbit terms. CCSD(T) is in a triple-zeta basis, with MP2's correction to quadruple zeta. A member may never have been made. The check that follows covers only the members that are marked as within it. On 30 measured exchange enthalpies (nearly all the mean, per ligand, of replacing all of a centre's halides, methyls or hydrides with HF or water), ωB97M-V is off by a mean of 5 kJ/mol (11%), and passes the marks that were set beforehand."], "members": [{"member": "HF, which leaves F on the centre and gives H–I", "note": "It's within the check.", "ωB97M-V": -33.8, "PBE0-D3(BJ)": -19.8, "r²SCAN-D4": -34.9, "ωB97M(2)": -29.1, "CCSD(T)": -32.6}, {"member": "NH3, which leaves NH2 on the centre and gives H–I", "ωB97M-V": 40.8, "PBE0-D3(BJ)": 51.3, "r²SCAN-D4": 43.6, "ωB97M(2)": 45.1, "CCSD(T)": 43.0}, {"member": "H2O, which leaves OH on the centre and gives H–I", "ωB97M-V": 5.7, "PBE0-D3(BJ)": 18.3, "r²SCAN-D4": 5.9, "ωB97M(2)": 9.9, "CCSD(T)": 7.5}, {"member": "H2S, which leaves SH on the centre and gives H–I", "ωB97M-V": 30.7, "PBE0-D3(BJ)": 32.1, "r²SCAN-D4": 29.7, "ωB97M(2)": 33.8, "CCSD(T)": 32.2}], "agreement": {"margin": 4.0, "all methods": {"on_each_member's_sign": {"agree": 4, "disagree": 0}, "on_each_pair's_order": {"agree": 6, "disagree": 0}}, "PBE0-D3(BJ) against ωB97M-V": {"on_each_member's_sign": {"agree": 4, "disagree": 0}, "on_each_pair's_order": {"agree": 6, "disagree": 0}, "mean_difference": 9.62, "mean_absolute_difference_as_percent_of_the_mean_size": 34.7, "mean_absolute_difference_in_changes_between_members_as_percent_of_their_mean_size": 16.0}, "r²SCAN-D4 against ωB97M-V": {"on_each_member's_sign": {"agree": 4, "disagree": 0}, "on_each_pair's_order": {"agree": 6, "disagree": 0}, "mean_difference": 0.225, "mean_absolute_difference_as_percent_of_the_mean_size": 4.6, "mean_absolute_difference_in_changes_between_members_as_percent_of_their_mean_size": 5.2}, "ωB97M(2) against ωB97M-V": {"on_each_member's_sign": {"agree": 4, "disagree": 0}, "on_each_pair's_order": {"agree": 6, "disagree": 0}, "mean_difference": 4.07, "mean_absolute_difference_as_percent_of_the_mean_size": 14.7, "mean_absolute_difference_in_changes_between_members_as_percent_of_their_mean_size": 2.0}, "CCSD(T) against ωB97M-V": {"on_each_member's_sign": {"agree": 4, "disagree": 0}, "on_each_pair's_order": {"agree": 6, "disagree": 0}, "mean_difference": 1.68, "mean_absolute_difference_as_percent_of_the_mean_size": 6.0, "mean_absolute_difference_in_changes_between_members_as_percent_of_their_mean_size": 1.3}}}, {"quantity": "the saddle point's enthalpy over the separate reactants at 298 K, in kJ/mol", "methods_and_checks": ["Single points, in Gaussian bases, on PBE0-D3(BJ) structures, with shared vibrational and spin–orbit terms. CCSD(T) is in a triple-zeta basis, with MP2's correction to quadruple zeta. A member may never have been made. The check that follows covers only the members that are marked as within it. A check on 9 measured activation energies (of β-hydride elimination from alkyls of B, Al and Ga, and of the decay of SiH4, Si2H6 and GeH4) missed its marks, as only 5 gave a saddle in PBE0. With ωB97M-V added for such saddles, 9 of the same cases give one, and ωB97M-V is off by a mean of 10 kJ/mol (6.3%), and most on Si2H6, whose saddle lies under its products. Its changes between like molecules are 83% off, and too few are clear for a verdict. Any complex of the two reactants isn't calculated here. Where a Lewis acid meets a base such as NH3 or H2O, the barrier from their complex can be higher by 100 kJ/mol or more."], "members": [{"member": "HF, which leaves F on the centre and gives H–I", "note": "The saddle lies below the separate reactants, which first bind to each other.", "ωB97M-V": -29.4, "PBE0-D3(BJ)": -31.4, "r²SCAN-D4": -45.3, "ωB97M(2)": -22.8, "CCSD(T)": -23.9}, {"member": "H2O, which leaves OH on the centre and gives H–I", "note": "The saddle lies below the separate reactants, which first bind to each other. In enthalpy the saddle lies below the separate products, so parting those takes more than this barrier.", "ωB97M-V": -7.4, "PBE0-D3(BJ)": -6.4, "r²SCAN-D4": -15.2, "ωB97M(2)": -1.6, "CCSD(T)": -4.3}, {"member": "H2S, which leaves SH on the centre and gives H–I", "note": "In enthalpy the saddle lies below the separate products, so parting those takes more than this barrier.", "ωB97M-V": 17.2, "PBE0-D3(BJ)": 5.1, "r²SCAN-D4": 8.8, "ωB97M(2)": 22.7, "CCSD(T)": 20.1}], "agreement": {"margin": 4.0, "all methods": {"on_each_member's_sign": {"agree": 2, "disagree": 0, "too_close_to_tell": 1}, "on_each_pair's_order": {"agree": 3, "disagree": 0}}, "PBE0-D3(BJ) against ωB97M-V": {"on_each_member's_sign": {"agree": 3, "disagree": 0}, "on_each_pair's_order": {"agree": 3, "disagree": 0}, "mean_difference": -4.37, "mean_absolute_difference_as_percent_of_the_mean_size": 28.0, "mean_absolute_difference_in_changes_between_members_as_percent_of_their_mean_size": 28.1}, "r²SCAN-D4 against ωB97M-V": {"on_each_member's_sign": {"agree": 3, "disagree": 0}, "on_each_pair's_order": {"agree": 3, "disagree": 0}, "mean_difference": -10.7, "mean_absolute_difference_as_percent_of_the_mean_size": 59.4, "mean_absolute_difference_in_changes_between_members_as_percent_of_their_mean_size": 17.4}, "ωB97M(2) against ωB97M-V": {"on_each_member's_sign": {"agree": 2, "disagree": 0, "too_close_to_tell": 1}, "on_each_pair's_order": {"agree": 3, "disagree": 0}, "mean_difference": 5.97, "mean_absolute_difference_as_percent_of_the_mean_size": 33.1, "mean_absolute_difference_in_changes_between_members_as_percent_of_their_mean_size": 2.4}, "CCSD(T) against ωB97M-V": {"on_each_member's_sign": {"agree": 3, "disagree": 0}, "on_each_pair's_order": {"agree": 3, "disagree": 0}, "mean_difference": 3.83, "mean_absolute_difference_as_percent_of_the_mean_size": 21.3, "mean_absolute_difference_in_changes_between_members_as_percent_of_their_mean_size": 5.6}}}]}